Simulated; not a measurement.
{"formula": "Cu3FeS4", "space_group": "P-43m", "property": "orbital make-up of the electronic states", "method": {"name": "r²SCAN, with Löwdin's projections of the states", "program": "our DFT code", "known_error": "In our tests on 61 crystals, our DFT code and VASP agreed within 0.05 eV on a centre and 1 point on a share nine times in ten, but another choice of orbitals often changes a share by 10 to 60% of itself, and typically moves a centre by 0.1 eV, or by 0.3 for an early metal's d and 0.7 for a metal's p."}, "notes": ["Our DFT code projects the states on free atoms' orbitals, made orthogonal by Löwdin's method, and our own script averages over energy, so counts and shares are approximate.", "A shell's centre is the mean energy of the middle 80% of its filled states, over all its element's atoms, and its marks are the means around their 10% and 90% points. Its count includes its share of the bonds, so a formally empty shell has one too.", "Energies are from the Fermi level, and states are counted down to −12 eV, or −17 for S 3p. A shell may have gaps between its marks, so its centre is a mean and needn't be a level. Weight in a distant band can pull a mark far out, and the centre too.", "Densities of states are of both spins, and are converged to about 5%, except beside narrow peaks and in dips. Those at the Fermi level are averaged over about 0.1 eV, so beside a steep edge they take in its tail.", "The rest of the states lies in shells that aren't named, such as most elements' outer s, or in no orbital, as between the atoms. Most metals' empty p shells aren't projected on, so their neighbours' counts and shares take in part of that weight.", "The remaining notes are on the crystal's structure and ground state.", "Without a U, r²SCAN can turn an insulating sulfide or selenide with moments into a metal, as r²SCAN did GaV₄S₈ in our tests, though most such metals had no gap in HSE06 either.", "r²SCAN can give a metal moments that are too large, or that the real one lacks, and can choose the wrong order."], "caution": "The crystal's structure or ground state is in some doubt; see the notes after the results.", "structure": {"cell": {"a": 5.327}, "sites": [["Cu", "3c", 0, 0.5, 0.5], ["Fe", "1b", 0.5, 0.5, 0.5], ["S", "4e", 0.2588, 0.2588, 0.2588]], "relaxed_in": "r²SCAN", "starting_structure": "a calculated one from the Alexandria database"}, "values": {"filled_shells": {"Cu 3d": {"electrons_per_atom": 9.6, "centre_eV": -2.76, "lower_mark_eV": -4.5, "upper_mark_eV": -1.2}, "Fe 3d": {"electrons_per_atom": 6.4, "centre_eV": -3.66, "lower_mark_eV": -5.7, "upper_mark_eV": -1.2}, "S 3p": {"electrons_per_atom": 4.7, "centre_eV": -3.76, "lower_mark_eV": -5.7, "upper_mark_eV": -0.7}}, "states_at_the_fermi_level_per_eV_per_atom": 0.35, "mean_states_per_eV_per_atom_in_ranges_from_the_fermi_level": {"−1.5 to 0 eV": 0.71, "−0.3 to 0 eV": 0.47, "0 to 0.3 eV": 0.49, "0 to 1.5 eV": 0.5}, "shares_at_the_fermi_level_percent": {"S 3p": 58, "Cu 3d": 26, "Fe 3d": 12, "the rest": 4}, "states_at_the_fermi_level_per_eV_per_atom_of_its_element": {"Cu 3d": 0.24, "Fe 3d": 0.34, "S 3p": 0.41}}, "ground_state": {"method": "r²SCAN", "program": "our DFT code", "energy_above_hull_meV_per_atom": 49, "magnetic_order": "ferromagnetic"}, "notes_on_the_results": {"notes": ["Within 1.5 eV of the Fermi level the density of states, per eV and atom and averaged over about 0.1 eV, is highest (1.16) at +1.20 eV. Within 1.5 eV of the Fermi level it is lowest (0.034) at +0.85 eV.", "The remaining notes are on the crystal's structure and ground state.", "Another structure of this formula, one from the Materials Project in space group I-42m, lies 44 meV per atom below the crystal.", "The Fe ions lie on a symmetry axis and, by a rough count from the net moment, may have their d level partly filled. Uniform strains that split it led to no clearly lower state, but no run started from a Jahn–Teller distortion that alternates from ion to ion. So r²SCAN could have missed a gap that needs such a distortion, or an order of the orbitals or charges."]}, "run_times": {"this_property": ["Our DFT code, r²SCAN single point with density of states (8 atoms, 7×7×7 k-mesh, 13×13×13 k-mesh for the density of states, spin-polarised): 25 s on 16 vCPUs (AMD EPYC)."]}}